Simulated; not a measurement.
{"formula": "Sn2SiS4", "space_group": "P2_1/c", "property": "band gap", "method": {"name": "HSE06, without phonons or spin–orbit coupling, but for the values that name the coupling", "program": "dft", "known_error": "In our tests on 150 semiconductors to which it gave 1 to 4 eV, HSE06 missed the measured gap by 0.3 eV on average, and was up to about 1 eV too narrow in ionic ones."}, "notes": ["HSE06's band edges were sought on its k-mesh, at points where the ground state's bands lie at or near their edges, and where its own levels pointed to a narrower gap. So a place that symmetry doesn't fix is usually taken from those bands, and is only rough.", "The change that spin–orbit coupling makes to the gap is from HSE06 made self-consistent with it.", "Coordinates of k are in the reciprocal axes of the conventional cell."], "values": {"band_gap_eV": 2.58, "gap_type": "indirect", "valence_top_at": "near k = (0.56, 0.06, −0.17)", "conduction_bottom_at": "near k = (0.41, 0.39, 0.14)", "least_direct_gap_eV": 2.7, "least_direct_gap_at": "near k = (0.45, 0.25, 0.1)", "band_gap_with_spin_orbit_eV": 2.55, "least_direct_gap_with_spin_orbit_eV": 2.67}, "measured": ["Measured: band gap 2.0 eV (monoclinic)."], "structure": {"cell": {"a": 8.238, "b": 8.309, "c": 11.225, "beta": 117.19}, "sites": [["Sn", "4e", 0.0059, 0.2409, 0.3932], ["Sn", "4e", 0.4503, 0.1519, 0.6955], ["Si", "4e", 0.2946, 0.7152, 0.48], ["S", "4e", 0.0652, 0.6313, 0.9139], ["S", "4e", 0.2469, 0.5364, 0.599], ["S", "4e", 0.3037, 0.6199, 0.3058], ["S", "4e", 0.4516, 0.1792, 0.3961]], "relaxed_in": "r²SCAN+rVV10", "starting_structure": "a calculated one from the Materials Project"}, "ground_state": {"method": "r²SCAN+rVV10", "program": "dft", "energy_above_hull_meV_per_atom": 6, "band_gap_eV": 2.17, "band_gap_with_spin_orbit_eV": 2.15, "magnetic_order": "none"}, "notes_on_the_results": {"notes": ["At their nearest, the two edges' k-points lie 0.25 Å⁻¹ apart."]}, "run_times": {"this_property": ["HSE06 single point with band energies (28 atoms, 18 k-points, bands at 3 k-points): 39 s on 32 vCPUs (AMD EPYC).", "HSE06 single point with band energies (28 atoms, 6 k-points, bands at 3 k-points): 35 s on 16 vCPUs (AMD EPYC).", "HSE06+SOC single point with band energies (28 atoms, 6 k-points, bands at 3 k-points): 2.4 min on 32 vCPUs (AMD EPYC).", "Together these used 1.8 vCPU-hours."]}}